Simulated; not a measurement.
{"formula": "BaMg2Ge2", "space_group": "P4/nmm", "property": "plasma frequency and Fermi velocity", "method": {"name": "r²SCAN", "program": "The DFT code and BoltzTraP2 26.3.1", "known_error": "In our tests on 28 metals, its plasma frequencies missed the measured ones by 13% in the median and were mostly too high, most of all in the magnets Fe and FeSn, at 1.7 and 2.6 times the measured."}, "notes": ["BoltzTraP2 interpolated the bands from 10005 irreducible k-points. The sums over the Fermi surface are at 300 K, without spin–orbit coupling. The plasma frequency is Drude's, unscreened. All electrons are taken to have one mean free path λ, which isn't calculated. Correlations that make electrons heavier are left out."], "structure": {"origin_choice": 2, "cell": {"a": 4.666, "c": 11.38}, "sites": [["Ba", "2c", 0.25, 0.25, 0.254], ["Mg", "2a", 0.75, 0.25, 0], ["Mg", "2c", 0.25, 0.25, 0.6295], ["Ge", "2b", 0.75, 0.25, 0.5], ["Ge", "2c", 0.25, 0.25, 0.8659]], "relaxed_in": "r²SCAN", "starting_structure": "a guess, made by putting other elements into another crystal's structure, and relaxing or resizing it with learned potentials"}, "values": {"plasma_frequency_eV": 4.36, "rms_fermi_velocity_1e5_m_per_s": 8.97, "resistivity_times_mean_free_path_1e-16_ohm_m2": 26.8, "lowest_plasma_frequency_eV": 0.61, "highest_plasma_frequency_eV": 5.32, "resistivity_times_mean_free_path_along_best_axis_1e-16_ohm_m2": 18.1, "resistivity_times_mean_free_path_along_worst_axis_1e-16_ohm_m2": 586}, "ground_state": {"method": "r²SCAN", "program": "dft", "energy_above_hull_meV_per_atom": 34, "magnetic_order": "none"}, "notes_on_the_results": {"notes": ["The plasma frequency is 5.32 eV in the ab plane and 0.61 along c, with a root mean square of 4.36. On their own k-mesh, these sums have 0.22 states per eV and atom at the Fermi level.", "The resistivity times λ is 18.1 × 10⁻¹⁶ Ω m² in the ab plane and 586 along c, with a harmonic mean of 26.8.", "The remaining notes are on the crystal's structure and ground state.", "The crystal lies 34 meV per atom above another structure of this formula, a measured one (COD 7222655) in space group I4/mmm."]}, "run_times": {"this_property": ["r²SCAN single point with band energies (10 atoms, 196 k-points, bands at 40 k-points): 19 s on 4 vCPUs (Intel Xeon).", "r²SCAN single point with band energies, 16 runs (10 atoms, 196 k-points): from 8 s (bands at 320 k-points) to 1.7 min (bands at 2,501 k-points) on 16 vCPUs, summing to 9.4 min.", "BoltzTraP2, band interpolation and Boltzmann transport, 5 runs (10 atoms, 6 bands): from 7 s (544 irreducible k-points) to 15 s (1,350 irreducible k-points) on 4 vCPUs (Intel Xeon), summing to 46 s.", "BoltzTraP2, band interpolation and Boltzmann transport, 2 runs (10 atoms, 6 bands): 56 s (3,570 irreducible k-points) and 8.3 min (10,005 irreducible k-points) on 32 vCPUs (AMD EPYC).", "Together these used 7.5 vCPU-hours."]}}